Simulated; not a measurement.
{"formula": "YCu2In", "space_group": "Fm-3m", "property": "surface energy and work function", "of": {"face": "(1 0 0)", "terminations": ["2 Cu, with YIn at 1.65 Å beneath it as cut", "YIn, with 2 Cu at 1.65 Å beneath it as cut"]}, "method": {"name": "r²SCAN on a slab", "program": "dft", "known_error": "In our r²SCAN tests, work functions were 0.2 eV too low on average and up to 0.7 (37 faces of 16 crystals), and five elements' mean surface energies within 21% of measurement; compounds' are untested."}, "notes": ["The surface stress is rough: in our test on one face of a metal, it went from 0.8 to 1.9 N/m with the mesh and the thickness.", "The cut breaks 18.4 Cu–In (2.86 Å), 18.4 Y–Cu (2.86 Å), 9.2 Cu–Cu (3.30 Å) and 9.2 Y–In (3.30 Å) bonds per nm², for the two new faces together.", "The slab's two sides differ, so its energy and stress are their means, and any pair of numbers is in the order of the terminations.", "The slab is bare and stoichiometric. A learned potential (PET-OMat) chose its cut and starting positions, from which r²SCAN relaxed it, with its middle held. A reconstruction may have been missed, and no other thickness was tried."], "values": {"mean_surface_energy_J_per_m2": 1.33, "work_function_eV": [3.98, 3.58], "mean_tensile_surface_stress_averaged_over_directions_N_per_m": 1.8, "outer_atoms_move_out_from_slab_middle_A": [{"Cu": -0.04}, {"Y": 0.06, "In": -0.07}]}, "structure": {"cell": {"a": 6.596}, "sites": [["Y", "4a", 0, 0, 0], ["Cu", "8c", 0.25, 0.25, 0.25], ["In", "4b", 0.5, 0.5, 0.5]], "relaxed_in": "r²SCAN", "starting_structure": "a measured one from the Crystallography Open Database", "slab": {"atoms": 40, "thickness_A": 16.5, "surface_cell": {"a": 6.6, "b": 6.6, "gamma": 90.0}}}, "ground_state": {"method": "r²SCAN", "program": "dft", "energy_above_hull_meV_per_atom": 42, "magnetic_order": "none"}, "notes_on_the_results": {"notes": ["Relaxing forms new Cu–Cu bonds of 2.48 Å in place of severed ones, and doubles the face's cell."]}, "run_times": {"this_property": ["The learned potential PET-OMat, first guess at the structure, which DFT may not use (4 atoms): 7 s on 4 vCPUs (Intel Xeon).", "The learned potential PET-OMat, screening and relaxations of candidate slabs, 3 runs (at most 112 atoms): from 35 s (1 face) to 2.4 min (8 faces) on 16 vCPUs (AMD EPYC), summing to 3.6 min.", "r²SCAN relaxation in a fixed cell, 3 runs (cell with vacuum): from 25 s (16 atoms, 64 k-points, 5 steps) to 89 s (40 atoms, 36 k-points, 5 steps) on 16 vCPUs (Intel Xeon), summing to 2.6 min.", "r²SCAN single point, 3 runs (cell with vacuum): from 24 s (16 atoms, 144 k-points) to 78 s (40 atoms, 81 k-points) on 16 vCPUs (Intel Xeon), summing to 2.4 min.", "r²SCAN single point, 3 runs: from 52 s (4 atoms, 2,592 k-points) to 1.9 min (4 atoms, 3,024 k-points) on 4 vCPUs (Intel Xeon), summing to 4.4 min.", "Together these used 2.6 vCPU-hours.", "These runs were for 3 cuts of its faces together."]}}